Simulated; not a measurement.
{"formula": "CuCr5S8", "space_group": "F-43m", "property": "optical response and colour of a metal", "method": {"name": "r²SCAN", "program": "dft", "known_error": "In our tests on 21 metals, its reflectance near 633 nm missed the measured one by 4 percentage points in the median, but by 19 to 28 in copper, TiN and AuAl₂, and in an earlier test by 38 in VN."}, "notes": ["The spectrum is that of independent particles, without local fields or spin–orbit coupling. The free electrons' damping isn't calculated, but taken as 0.1 eV. The transitions between bands are smeared by 0.1 eV, and their lifetimes, which would smooth peaks and dips, are left out.", "A reflectance is a flat surface's at normal incidence, and the colour is that of its mirror reflection in daylight. They and ε are means over polarisations. The film is free-standing and has that mean ε, and the sunlight is AM1.5G. The sphere is far smaller than the wavelength, and a value for a range is a mean over photon energy.", "These are the figures of the magnetic order that is given, and can change much with that order. The plasma energy and colour can be far off if the moments are false.", "The lowest plasmon is taken as the first energy at which ε₁ rises through zero with an ε₂ under 2, or under 5 if that zero is sharp. The strongest peak of energy loss can lie far higher. Over 8 eV ε₁ often grazes zero, so the plasmon can be many eV wide, and another zero could have counted. Its energy hasn't been tested against measurement.", "The remaining notes are on the crystal's structure and ground state.", "Without a U, r²SCAN can turn an insulating sulfide or selenide with moments into a metal, as r²SCAN did GaV₄S₈ in our tests, though most such metals had no gap in HSE06 either.", "r²SCAN can give a metal moments that are too large, or that the real one lacks, and can choose the wrong order.", "r²SCAN's large moments on Cr made several metals' volumes over 5% too large in our tests."], "caution": "The crystal's structure or ground state is in some doubt; see the notes after the results.", "values": {"unscreened_plasma_energy_of_free_electrons_eV": 1.25, "lowest_plasmon_eV": 21.74, "interband_onset_eV": null, "reflectance_percent": {"450 nm": 34, "550 nm": 32, "633 nm": 31, "650 nm": 30}, "permittivity_at_633_nm": {"ε1": 9.7, "ε2": 5.6}, "interband_ε2": {"0.5 eV": 20, "0.75 eV": 8.4, "1 eV": 4.6, "1.25 eV": 3.4, "1.5 eV": 3.9, "2 eV": 6.0, "3 eV": 9.0, "5 eV": 6.8}, "colour_CIELAB": {"L*": 63, "a*": 1, "b*": -2, "C*": 3}, "sunlight_absorbed_by_an_opaque_piece_percent": 69, "daylight_through_a_10_nm_film_percent": 48, "absorption_of_a_small_sphere_in_water_um2_per_um3": {"400 to 700 nm": 9.9, "700 to 1350 nm": 5.0}, "mean_interband_ε2_from_800_to_2500_nm": 6.7}, "structure": {"cell": {"a": 9.95}, "sites": [["Cu", "4a", 0, 0, 0], ["Cr", "4c", 0.25, 0.25, 0.25], ["Cr", "16e", 0.6277, 0.6277, 0.6277], ["S", "16e", 0.3841, 0.3841, 0.3841], ["S", "16e", 0.8673, 0.8673, 0.8673]], "relaxed_in": "r²SCAN", "starting_structure": "a calculated one, made by putting other elements into a structure from the Materials Project or the Crystallography Open Database and relaxing it with the learned potential PET-OMat"}, "ground_state": {"method": "r²SCAN", "program": "dft", "energy_above_hull_meV_per_atom": 15, "magnetic_order": "ferromagnetic"}, "notes_on_the_results": {"notes": ["The mean ε₁ first rises through zero at 0.80 eV, but with an ε₂ of 7.7 that is too damped to count as a plasmon. The lowest zero that is sharp, or has little loss, is the plasmon at 21.74 eV.", "Up to 8 eV, the mean ε₂ of the transitions between bands has a local peak of 10 at 3.1 eV. It is already over 1 at 0.3 eV, the lowest energy that is looked at, so no onset is given. A clear window, in which it stays under 1 just above the plasmon, is looked for only where the plasmon lies under 5 eV.", "Between 0.5 and 5 eV, a small sphere of it in water absorbs with its most prominent peak at 0.86 eV, where its cross-section for each volume is 9.3 μm² per μm³ and ε is 1.1 + 6.8i. By 5 eV that cross-section has risen further, to 44. The sphere's plasmon needs ε₁ near −3.5 and a small ε₂.", "The remaining notes are on the crystal's structure and ground state.", "The Cr ions lie on a symmetry axis and, by a rough count from the net moment, may have their d level partly filled, and no run started from a Jahn–Teller distortion that alternates from ion to ion. So r²SCAN could have missed a gap that needs such a distortion, or an order of the orbitals or charges.", "The ground state's Fermi level lies about 0.6 eV below a gap of about 0.4 eV, with 2 holes between them for every 14 atoms."]}, "run_times": {"this_property": ["r²SCAN single point with independent-particle optics (14 atoms, 8×8×8 k-mesh, 98 empty bands, spin-polarised): 12 min on 16 vCPUs (AMD EPYC)."]}}